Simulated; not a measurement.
{"reaction": "[Cu(H₂O)₆]²⁺ + C₆H₈N₃O₂⁻ ⇌ [Cu(C₆H₈N₃O₂)(H₂O)₄]⁺ + 2 H₂O", "what": "Binding of C₆H₈N₃O₂⁻, to give Cu(II) with 1 × L-histidinate, at a net charge of +1", "ligand": {"name": "L-histidinate", "as_a_neutral_molecule": "C₆H₉N₃O₂", "SMILES_without_its_movable_protons,_and_with_its_donors_numbered": "[NH2:1][C@@H](Cc1c[n-:5]c[n:4]1)C([O-:2])=[O:3]"}, "about": "An equilibrium in water at 25 °C and infinite dilution, of the sort that decides what wet etches, cleans and polishes dissolve and keep in solution. A complex here has one central atom, and is given in its lowest form found, with whatever number of bound waters that has. Ions and ligands are crossed to fill series, so many of these species would really precipitate, polymerise or react further, or form too slowly to be seen, and none of that is considered.", "series": ["Binding of C₆H₈N₃O₂⁻, to give M(II) with 1 × L-histidinate, at a net charge of +1", "Binding of L, with a charge of −1, to give Cu(II) with 1 × L, at a net charge of +1", "Binding of C₆H₈N₃O₂⁻, to give Cu(II) with n × L-histidinate, at a net charge of +2 − n"], "method": {"solvent": "There are two models of the water, both inside a continuum. The fuller one gives each solute 12 explicit outer waters, beyond any that are bound to its centre. The other has no outer waters. The continuum has no hydrogen bonds, and hydrates small or highly charged ions too weakly, so without outer waters a reaction that neutralises charge is often too favourable by many powers of ten.", "structures": "The learned potential OrbMol-v2, with a cheap continuum and corrections from DFT, searched the number of bound waters, the donors, the protons' places, the shape and the conformation. The lowest forms were then relaxed in B3LYP-D4 by PySCF, in C-PCM water with SMD's radii, with def2-SVP on H to F, def2-TZVP on heavier atoms (less the main groups' f functions), and diffuse functions on N, chalcogens and halogens. They were ranked by their free energy in ωB97M-V, the main method, less 8 kJ/mol for each bound water, which is our estimate of its gain from outer waters. The lowest was given outer waters, as were any close second and any likely form with one or two more bound waters, which may last only among outer ones. The lowest of those was then taken, by that method and the potential's vibrations, or by DFT's own where those were in doubt. It's used in every method. The model with no outer waters uses the form from which that cluster was begun, which needn't be its own lowest. Except under its clusters, a species is described below as it is with no outer waters.", "outer_waters": "The learned potential searched about 250 arrangements of the outer waters on that form, and B3LYP-D4 relaxed the whole of the likeliest cluster in which the solute keeps its protons and ligands. Its vibrations are from one-sided differences of DFT's forces, less the potential's estimate of their anharmonic error. A solute X has the chemical potential of X(H₂O)₁₂, less that of (H₂O)₁₂ at a twelfth of the liquid's concentration. One minimum so stands for the liquid's many arrangements. Bound waters may come off as it relaxes, which leaves more than 12 outer ones, and those further ones are subtracted at water's own chemical potential. The solute's conformation isn't searched again among the waters, so it may keep an inner hydrogen bond that they would really open. A free ligand, or an ion with only water's ligands, usually has the mean of two or three independent searches. Any CCSD(T) value with outer waters is ωB97M-V's, plus what CCSD(T) changes in the reaction without them, in which each proton is for this counted as H₃O⁺ less H₂O. There is none if a species has another form among the waters.", "free_energies": "All methods share the terms for nuclear motion: a rigid rotor with B3LYP-D4's unscaled harmonic vibrations, from differences of its forces, with Grimme's free-rotor entropy for modes under about 100 cm⁻¹. Small imaginary wavenumbers, which waters' nearly free turns often give, count as real. The terms include the spin's multiplicity and the symmetry number, which for a complex and its clusters is that of its donors on the nearest ideal polyhedron, halved if it's chiral and its ligand isn't. A linear complex has the whole molecule's, if that is larger. Other forms, conformers and orbital degeneracy aren't counted. Solutes are at 1 mol/L, and water is the pure liquid.", "energies": "Final energies are single points by PySCF, in the def2-TZVPD basis with density fitting, in SMD's continuum of water at 25 °C, with SMD18's radii for Br and I and at least 2 Å for each metal. Elements past Kr have def2's scalar-relativistic core potentials, and there is no other relativity, no spin–orbit coupling and no counterpoise correction. The second continuum is C-PCM, with 1.2 times the van der Waals radii (1.32 Å for H, and at least 2.4 Å for metals) and no surface tensions. The values in a vacuum are on the same structures. There most ions with two or more negative charges don't bind their last electrons, which only the basis holds in. Open shells are unrestricted. Several fillings of the centre's open shell were tried where its levels lie close.", "water": "With outer waters, a water molecule's chemical potential is the step from (H₂O)₁₂ to (H₂O)₁₃, by the means of about 16 searches of each. Without them, it's that of one molecule in the continuum, at 55.34 mol/L.", "properties": "Charges, spins and Wiberg's bond orders are of ωB97M-V's orbitals in SMD, in intrinsic atomic orbitals that are built on the free atoms' Hartree–Fock orbitals. The frontier levels are that calculation's too, where the lowest empty one is often a diffuse state, and the dipole is about the centre of mass.", "tests": "Of 464 species that were searched again with twice the starts, 13 came out over 14 kJ/mol lower with outer waters, which is 2.5 powers of ten in a constant, and 13 as much higher. The largest fall was 25 kJ/mol. Of 925 searches of outer waters on ions that had several, 1 ended over 25 kJ/mol above their middle one, or the lower of two. Such a stray is left out, but wouldn't be noticed in a complex with a ligand, which nearly always has only one. In 189 reactions with no outer waters, ωB97M-V/def2-QZVPPD was 2.9 kJ/mol from the main method on average (4.2% of their free energies' mean size). In 189 reactions with no outer waters, ωB97M-V by Psi4 was 0.9 kJ/mol from the main method on average (1.3% of their free energies' mean size).", "runs": "The runs below include those on rival forms, whose warnings needn't apply to the forms that are used."}, "results": [{"model": "with 12 outer waters", "equation": "[Cu(H₂O)₆]²⁺ + C₆H₈N₃O₂⁻ ⇌ [Cu(C₆H₈N₃O₂)(H₂O)₄]⁺ + 2 H₂O", "known_error": "Against 553 binding constants that were measured, or follow from measured constants, ωB97M-V's values with 12 outer waters were 2.5 powers of ten off on average (50% of their mean size), with a mean error of +1.8. The other methods' average misses were: PBE0-D3(BJ) 3.3, r²SCAN-D4 2.9, CCSD(T) 2.5 (on 131). Between like-charged cases that differ only in the ion or the ligand, the 2741 changes were off by 67% of their measured mean size, and 92% of the 1754 of a power of ten or more had the right sign. Within one oxidation state, the 2708 changes were off by 67% of their measured mean size, and 92% of the 1736 of a power of ten or more had the right sign. The check of ωB97M-V, whose marks were 2 powers of ten, 50% and 85%, was missed. For the 80 with a ligand that we class, like this one, as binding by three or more donors, the mean error was +6.2, with a standard deviation of 4.0. For the 137 with this case's charges, the mean error was +1.3, with a standard deviation of 2.0. For the 59 with this ion, the mean error was +2.8, with a standard deviation of 2.0. For the 4 with this ligand, the mean error was +4.6.", "scatter": "Independent searches of one solute's outer waters scatter by about 6 kJ/mol, which here is a standard deviation of about 1.3 in the value.", "log₁₀ K of binding": {"ωB97M-V": 15.4, "PBE0-D3(BJ)": 16.9, "r²SCAN-D4": 16.3}, "agreement": "The 3 methods agree in sign, and span 1.5, or 10% of ωB97M-V's value. They share the structures and the model of the water, whose errors aren't in that spread."}, {"model": "with no outer waters", "equation": "[Cu(H₂O)₆]²⁺ + C₆H₈N₃O₂⁻ ⇌ [Cu(C₆H₈N₃O₂)(H₂O)₄]⁺ + 2 H₂O", "known_error": "Against 553 binding constants that were measured, or follow from measured constants, ωB97M-V's values with no outer waters were 9.3 powers of ten off on average (185% of their mean size), with a mean error of +9.3. The other methods' average misses were: PBE0-D3(BJ) 10.0, r²SCAN-D4 10.1, LC-ωPBE-D3(BJ) 10.4, CCSD(T) 9.1 (on 188). Between like-charged cases that differ only in the ion or the ligand, the 2741 changes were off by 121% of their measured mean size, and 93% of the 1754 of a power of ten or more had the right sign. Within one oxidation state, the 2708 changes were off by 120% of their measured mean size, and 93% of the 1736 of a power of ten or more had the right sign. The check of ωB97M-V, whose marks were 2 powers of ten, 50% and 85%, was missed. For the 80 with a ligand that we class, like this one, as binding by three or more donors, the mean error was +16.8, with a standard deviation of 9.9. For the 137 with this case's charges, the mean error was +7.7, with a standard deviation of 4.2. For the 59 with this ion, the mean error was +9.6, with a standard deviation of 5.4. For the 4 with this ligand, the mean error was +11.7.", "log₁₀ K of binding": {"ωB97M-V": 21.3, "PBE0-D3(BJ)": 22.9, "r²SCAN-D4": 23.2, "LC-ωPBE-D3(BJ)": 25.1}, "agreement": "The 4 methods agree in sign, and span 3.8, or 18% of ωB97M-V's value. They share the structures and the model of the water, whose errors aren't in that spread.", "in_another_continuum": {"ωB97M-V in C-PCM": 24.9}}], "free_energy's_parts_kJ_per_mol": {"ωB97M-V energy in a vacuum": -813.7, "ωB97M-V SMD solvation": 690.3, "B3LYP-D4 nuclear motion, with spin and symmetry": 1.8, "total with no outer waters": -121.6, "ωB97M-V change to the model with outer waters": 33.5, "total with 12 outer waters": -88.1}, "species": [{"species": "[Cu(H₂O)₆]²⁺", "spin": "doublet", "spins_tried": ["doublet"], "ωB97M-V_⟨S²⟩": 0.751, "coordination_number": 6, "shape": "octahedral", "bonds_to_the_centre": [{"donor": "H₂O", "B3LYP-D4_lengths_Å": [2.022, 2.025, 2.027, 2.028, 2.302, 2.309], "ωB97M-V_bond_orders": [0.18, 0.18, 0.18, 0.18, 0.07, 0.07]}], "ωB97M-V_charges_e": {"Cu": 1.49, "H₂O, on average": 0.09}, "ωB97M-V_spin_on_the_centre": 0.81, "most_positive_proton": {"on": "O", "ωB97M-V_charge_e": 0.442, "B3LYP-D4_bond_length_Å": 0.973}, "ωB97M-V_levels_eV": {"highest filled": -11.1, "lowest empty": -1.126}, "ωB97M-V_dipole_D": 3.8, "ωB97M-V_SMD_solvation_energy_kJ_per_mol": -919.8, "B3LYP-D4_zero_point_energy_kJ_per_mol": 385.2, "B3LYP-D4_symmetric_stretch_of_the_bonds_to_the_centre_cm⁻¹": 373, "symmetry_number": 24, "searched": {"relaxations by the learned potential": 264, "constitutions ranked by DFT": 8, "forms that DFT began to relax": 6}, "other_forms": [{"form": "[Cu(H₂O)₅]²⁺", "spin": "doublet", "shape": "square pyramidal", "donors": {"H₂O": 5}, "free_energy_above_it_with_no_outer_waters_kJ_per_mol": {"ωB97M-V": 5.5, "PBE0-D3(BJ)": 2.9, "r²SCAN-D4": 5.8, "LC-ωPBE-D3(BJ)": -0.2}}, {"form": "[Cu(H₂O)₄]²⁺", "spin": "doublet", "shape": "square planar", "donors": {"H₂O": 4}, "free_energy_above_it_with_no_outer_waters_kJ_per_mol": {"ωB97M-V": 33.1, "PBE0-D3(BJ)": 29.0, "r²SCAN-D4": 35.6, "LC-ωPBE-D3(BJ)": 23.6}}], "its_clusters_with_outer_waters": [{"hydrogen_bonds_given_to_the_outer_waters": 12, "hydrogen_bonds_taken_from_them": 5, "ωB97M-V_charge_on_them_e": 0.58, "B3LYP-D4_bonds_to_the_centre_Å": {"H₂O": [2.018, 2.023, 2.03, 2.035, 2.403, 2.435]}, "ωB97M-V_chemical_potential_less_that_with_no_outer_waters_kJ_per_mol": -25.5}, {"hydrogen_bonds_given_to_the_outer_waters": 12, "hydrogen_bonds_taken_from_them": 4, "ωB97M-V_charge_on_them_e": 0.6, "B3LYP-D4_bonds_to_the_centre_Å": {"H₂O": [1.963, 1.994, 2.066, 2.082, 2.33, 2.508]}, "ωB97M-V_chemical_potential_less_that_with_no_outer_waters_kJ_per_mol": -27.8}, {"hydrogen_bonds_given_to_the_outer_waters": 12, "hydrogen_bonds_taken_from_them": 4, "ωB97M-V_charge_on_them_e": 0.62, "B3LYP-D4_bonds_to_the_centre_Å": {"H₂O": [2.004, 2.019, 2.022, 2.033, 2.425, 2.428]}, "ωB97M-V_chemical_potential_less_that_with_no_outer_waters_kJ_per_mol": -25.9}]}, {"species": "C₆H₈N₃O₂⁻", "spin": "singlet", "the_ligands'_movable_protons_are_on": {"ring N (like atom 4)": 1}, "most_positive_proton": {"on": "N", "ωB97M-V_charge_e": 0.343, "B3LYP-D4_bond_length_Å": 1.027}, "ωB97M-V_most_negative_donor's_charge_e": -0.76, "ωB97M-V_levels_eV": {"highest filled": -8.426, "lowest empty": 1.103}, "ωB97M-V_dipole_D": 8.77, "ωB97M-V_SMD_solvation_energy_kJ_per_mol": -278.2, "B3LYP-D4_zero_point_energy_kJ_per_mol": 387.1, "symmetry_number": 1, "searched": {"relaxations by the learned potential": 440, "constitutions ranked by DFT": 8, "forms that DFT began to relax": 18}, "other_forms": [{"form": "C₆H₈N₃O₂⁻", "spin": "singlet", "the_ligands'_movable_protons_are_on": {"ring N (like atom 5)": 1}, "free_energy_above_it_with_no_outer_waters_kJ_per_mol": {"ωB97M-V": -2.7, "PBE0-D3(BJ)": -1.7, "r²SCAN-D4": -2.8, "LC-ωPBE-D3(BJ)": -2.7}}], "forms_compared_with_outer_waters": {"about": "Each is from its own search, and as DFT left it. Their free energies are by ωB97M-V and the learned potential's vibrations, and are unsure by about 10 kJ/mol. ", "forms": [{"form": "C₆H₈N₃O₂⁻", "spin": "singlet", "the_ligands'_movable_protons_are_on": {"ring N (like atom 4)": 1}, "free_energy_kJ_per_mol": 0}, {"form": "C₆H₈N₃O₂⁻", "spin": "singlet", "the_ligands'_movable_protons_are_on": {"ring N (like atom 5)": 1}, "free_energy_kJ_per_mol": 1}]}, "its_clusters_with_outer_waters": [{"hydrogen_bonds_given_to_the_outer_waters": 1, "hydrogen_bonds_taken_from_them": 7, "ωB97M-V_charge_on_them_e": -0.47, "ωB97M-V_chemical_potential_less_that_with_no_outer_waters_kJ_per_mol": -13.9}, {"hydrogen_bonds_given_to_the_outer_waters": 1, "hydrogen_bonds_taken_from_them": 8, "ωB97M-V_charge_on_them_e": -0.51, "ωB97M-V_chemical_potential_less_that_with_no_outer_waters_kJ_per_mol": -20.8}, {"hydrogen_bonds_given_to_the_outer_waters": 1, "hydrogen_bonds_taken_from_them": 7, "ωB97M-V_charge_on_them_e": -0.48, "ωB97M-V_chemical_potential_less_that_with_no_outer_waters_kJ_per_mol": -19.3}]}, {"species": "[Cu(C₆H₈N₃O₂)(H₂O)₄]⁺", "spin": "doublet", "spins_tried": ["doublet"], "ωB97M-V_⟨S²⟩": 0.752, "coordination_number": 6, "shape": "octahedral", "opposite_each_other": ["H₂O and H₂O", "H₂O and amine N of C₆H₈N₃O₂", "H₂O and ring N (like atom 4) of C₆H₈N₃O₂"], "bonds_to_the_centre": [{"donor": "ring N (like atom 4) of C₆H₈N₃O₂", "B3LYP-D4_lengths_Å": [1.978], "ωB97M-V_bond_orders": [0.27]}, {"donor": "amine N of C₆H₈N₃O₂", "B3LYP-D4_lengths_Å": [2.034], "ωB97M-V_bond_orders": [0.26]}, {"donor": "H₂O", "B3LYP-D4_lengths_Å": [2.076, 2.079, 2.381, 2.432], "ωB97M-V_bond_orders": [0.15, 0.15, 0.06, 0.06]}], "ωB97M-V_charges_e": {"Cu": 1.38, "C₆H₈N₃O₂": -0.56, "H₂O, on average": 0.04}, "ωB97M-V_spin_on_the_centre": 0.73, "the_ligands'_movable_protons_are_on": {"ring N (like atom 5)": 1}, "most_positive_proton": {"on": "O", "ωB97M-V_charge_e": 0.436, "B3LYP-D4_bond_length_Å": 0.971}, "ωB97M-V_levels_eV": {"highest filled": -9.105, "lowest empty": -0.504}, "ωB97M-V_dipole_D": 22.74, "ωB97M-V_SMD_solvation_energy_kJ_per_mol": -446.2, "B3LYP-D4_zero_point_energy_kJ_per_mol": 655.9, "symmetry_number": 1, "searched": {"relaxations by the learned potential": 264, "constitutions ranked by DFT": 32, "forms that DFT began to relax": 9}, "other_forms": [{"form": "[Cu(C₆H₈N₃O₂)(H₂O)₂]⁺", "spin": "doublet", "shape": "square pyramidal", "donors": {"amine N of C₆H₈N₃O₂": 1, "ring N (like atom 4) of C₆H₈N₃O₂": 1, "carboxyl O of C₆H₈N₃O₂": 1, "H₂O": 2}, "the_ligands'_movable_protons_are_on": {"ring N (like atom 5)": 1}, "free_energy_above_it_with_no_outer_waters_kJ_per_mol": {"ωB97M-V": -8.8, "PBE0-D3(BJ)": -9.5, "r²SCAN-D4": -6.6, "LC-ωPBE-D3(BJ)": -14.1}}, {"form": "[Cu(C₆H₈N₃O₂)(H₂O)₃]⁺", "spin": "doublet", "shape": "square pyramidal", "donors": {"amine N of C₆H₈N₃O₂": 1, "ring N (like atom 4) of C₆H₈N₃O₂": 1, "H₂O": 3}, "the_ligands'_movable_protons_are_on": {"ring N (like atom 5)": 1}, "free_energy_above_it_with_no_outer_waters_kJ_per_mol": {"ωB97M-V": 5.3, "PBE0-D3(BJ)": 2.2, "r²SCAN-D4": 4.2, "LC-ωPBE-D3(BJ)": 0.5}}], "B3LYP-D4_harmonic_wavenumbers_cm⁻¹": "37 49 60 66 77 87 94 98 108 117 130 144 155 168 177 201 208 222 227 236 277 286 298 328 340 345 364 398 416 453 471 506 520 564 580 606 615 659 667 677 693 722 800 826 840 864 897 919 949 998 1041 1083 1102 1116 1164 1179 1219 1245 1298 1322 1349 1367 1375 1428 1446 1486 1540 1560 1578 1582 1588 1591 1605 1631 3043 3051 3140 3279 3287 3293 3469 3539 3596 3736 3742 3766 3811 3817 3818 3843", "B3LYP-D4_atoms_Å": "Cu 0.000 0.000 0.000; N -1.170 1.118 -1.233; C -0.852 2.533 -1.504; C -0.559 3.275 -0.190; C 0.743 2.869 0.419; C 1.781 3.645 0.874; N 2.751 2.768 1.309; C 2.314 1.512 1.115; N 1.099 1.540 0.578; C 0.287 2.683 -2.538; O 0.755 1.638 -3.077; O 0.646 3.856 -2.798; H -2.101 1.059 -0.811; H -1.221 0.603 -2.116; H -1.735 3.007 -1.967; H -1.391 3.077 0.507; H -0.548 4.356 -0.375; H 1.905 4.723 0.921; H 2.886 0.622 1.363; O 1.111 -1.274 1.204; O 1.336 -0.674 -1.853; O -1.200 -1.607 -0.549; O -1.544 0.284 1.857; H 3.654 3.022 1.708; H 0.968 -1.112 2.152; H 0.897 -2.212 1.069; H 1.168 0.168 -2.354; H 2.273 -0.642 -1.611; H -0.771 -2.102 -1.268; H -1.336 -2.256 0.162; H -1.653 1.239 1.985; H -2.437 -0.034 1.653", "forms_compared_with_outer_waters": {"about": "Each is from its own search, and as DFT left it. Their free energies are by ωB97M-V and B3LYP-D4's vibrations, since the learned potential's were in doubt here.", "forms": [{"form": "[Cu(C₆H₈N₃O₂)(H₂O)₄]⁺", "spin": "doublet", "shape": "octahedral", "donors": {"amine N of C₆H₈N₃O₂": 1, "ring N (like atom 4) of C₆H₈N₃O₂": 1, "H₂O": 4}, "the_ligands'_movable_protons_are_on": {"ring N (like atom 5)": 1}, "free_energy_kJ_per_mol": 0}, {"form": "[Cu(C₆H₈N₃O₂)(H₂O)₂]⁺", "spin": "doublet", "shape": "square pyramidal", "donors": {"amine N of C₆H₈N₃O₂": 1, "ring N (like atom 4) of C₆H₈N₃O₂": 1, "carboxyl O of C₆H₈N₃O₂": 1, "H₂O": 2}, "the_ligands'_movable_protons_are_on": {"ring N (like atom 5)": 1}, "free_energy_kJ_per_mol": 9}]}, "its_clusters_with_outer_waters": [{"hydrogen_bonds_given_to_the_outer_waters": 6, "hydrogen_bonds_taken_from_them": 6, "ωB97M-V_charge_on_them_e": 0.08, "B3LYP-D4_bonds_to_the_centre_Å": {"ring N (like atom 4) of C₆H₈N₃O₂": [1.994], "amine N of C₆H₈N₃O₂": [2.042], "H₂O": [2.035, 2.065, 2.412, 2.53]}, "ωB97M-V_chemical_potential_less_that_with_no_outer_waters_kJ_per_mol": -29.0}], "the_first_cluster's_B3LYP-D4_atoms_Å": "Cu 0.000 0.000 0.000; N -1.346 1.116 -1.053; C -1.110 2.537 -1.368; C -0.681 3.292 -0.100; C 0.694 2.916 0.348; C 1.755 3.722 0.683; N 2.793 2.874 1.000; C 2.370 1.605 0.853; N 1.103 1.598 0.457; C -0.109 2.741 -2.521; O 0.268 1.732 -3.198; O 0.258 3.918 -2.737; H -2.197 1.047 -0.489; H -1.545 0.595 -1.909; H -2.055 2.982 -1.724; H -1.421 3.078 0.689; H -0.716 4.371 -0.286; H 1.852 4.803 0.719; H 2.987 0.731 1.036; O 1.295 -1.213 0.996; O 1.196 -0.529 -2.027; O -1.259 -1.596 -0.366; O -1.357 0.450 2.087; H 3.727 3.153 1.295; H 0.947 -1.438 1.890; H 1.482 -2.075 0.526; H 0.872 0.269 -2.503; H 2.162 -0.386 -1.918; H -0.885 -2.182 -1.073; H -1.423 -2.164 0.432; H -1.416 1.394 2.293; H -2.290 0.128 1.988; O -0.058 -1.525 3.343; H -0.529 -0.686 3.108; H 0.206 -1.456 4.272; O -3.769 -0.783 1.798; H -3.306 -1.639 1.910; H -3.975 -0.757 0.836; O 2.936 4.502 -2.866; H 3.089 5.191 -3.530; H 1.958 4.363 -2.862; O 3.014 1.881 -3.826; H 3.179 2.808 -3.540; H 2.039 1.797 -3.725; O -3.959 0.624 -3.173; H -4.654 0.424 -3.819; H -3.116 0.345 -3.606; O 1.915 -3.455 -0.327; H 1.250 -3.493 -1.045; H 2.748 -3.190 -0.789; O -3.961 -1.080 -0.967; H -4.017 -0.449 -1.721; H -3.005 -1.286 -0.886; O 4.159 -2.634 -1.717; H 5.014 -2.810 -1.297; H 4.127 -1.658 -1.838; O -1.517 -0.141 -4.215; H -1.216 -0.971 -3.813; H -0.858 0.529 -3.921; O -1.898 -2.928 1.895; H -1.923 -3.895 1.952; H -1.231 -2.625 2.555; O 3.896 0.123 -1.977; H 4.145 0.626 -1.188; H 3.662 0.803 -2.668; O 0.041 -2.887 -2.339; H -0.284 -3.165 -3.208; H 0.527 -2.030 -2.463"}], "run_times": ["a search by a learned potential (OrbMol-v2, with a cheap continuum), with single points by B3LYP-D4 in C-PCM water in PySCF, 2 runs (3 to 19 atoms): 18 to 197 s each on 8 vCPUs (AMD EPYC).", "relaxation of the likeliest forms by B3LYP-D4 in C-PCM water, in PySCF, 3 runs (19 atoms): 378 to 597 s each on 8 vCPUs (AMD EPYC).", "a search by a learned potential (OrbMol-v2, with a cheap continuum), with single points and forces by B3LYP-D4 in C-PCM water in PySCF (19 atoms): 230 s on 8 vCPUs (AMD EPYC).", "relaxation of the likeliest forms by B3LYP-D4 in C-PCM water, in PySCF (3 atoms): 17 s on 4 vCPUs (AMD EPYC).", "vibrations by B3LYP-D4 in C-PCM water, in PySCF (3 atoms): 5 s on 4 vCPUs (AMD EPYC).", "def2-TZVPD single points in PySCF, in four functionals in SMD water, and in ωB97M-V also in C-PCM and a vacuum, 9 runs (3 to 19 atoms): 11 to 526 s each on 4 vCPUs (AMD EPYC, Intel Xeon).", "vibrations by B3LYP-D4 in C-PCM water, in PySCF, 6 runs (13 to 26 atoms): 98 to 1,548 s each on 16 vCPUs (AMD EPYC, Intel Xeon).", "a search of outer waters by a learned potential (OrbMol-v2, with a cheap continuum), 11 runs (55 to 68 atoms): 794 to 1,927 s each on 32 vCPUs (AMD EPYC, Intel Xeon).", "relaxation with outer waters by B3LYP-D4 in C-PCM water, in PySCF, 9 runs (55 atoms): 852 to 1,263 s each on 16 vCPUs (AMD EPYC, Intel Xeon).", "def2-TZVPD single points in PySCF, in three functionals in SMD water, 3 runs (55 atoms): 1,244 to 1,498 s each on 16 vCPUs (AMD EPYC).", "vibrations with outer waters by B3LYP-D4 in C-PCM water, in PySCF, 26 runs (55 to 68 atoms): 1,742 to 4,463 s each on 32 vCPUs (AMD EPYC, Intel Xeon).", "a search by a learned potential (OrbMol-v2, with a cheap continuum), with single points by B3LYP-D4 in C-PCM water in PySCF (19 atoms): 250 s on 16 vCPUs (AMD EPYC).", "a search by a learned potential (OrbMol-v2, with a cheap continuum), with single points and forces by B3LYP-D4 in C-PCM water in PySCF, 2 runs (19 to 35 atoms): 260 to 1,846 s each on 16 vCPUs (AMD EPYC).", "def2-TZVPD single points in PySCF, in three functionals in SMD water, 7 runs (55 to 62 atoms): 621 to 1,901 s each on 32 vCPUs (AMD EPYC, Intel Xeon).", "relaxation of the likeliest forms by B3LYP-D4 in C-PCM water, in PySCF (32 atoms): 2,746 s on 16 vCPUs (AMD EPYC).", "def2-TZVPD single points in PySCF, in four functionals in SMD water, and in ωB97M-V also in C-PCM and a vacuum, 4 runs (26 to 32 atoms): 1,110 to 2,058 s each on 8 vCPUs (AMD EPYC, Intel Xeon).", "vibrations by B3LYP-D4 in C-PCM water, in PySCF, 2 runs (29 to 32 atoms): 875 to 1,277 s each on 32 vCPUs (AMD EPYC).", "relaxation with outer waters by B3LYP-D4 in C-PCM water, in PySCF, 2 runs (62 to 68 atoms): 1,839 to 2,834 s each on 32 vCPUs (AMD EPYC).", "def2-TZVPD single points in PySCF, in three functionals in SMD water (68 atoms): 1,745 s on 60 vCPUs (Intel Xeon).", "vibrations with outer waters in PySCF, with no result as it passed its time limit: 10,804 s on 32 vCPUs (Intel Xeon).", "vibrations with outer waters by B3LYP-D4 in C-PCM water, in PySCF (62 atoms): 2,677 s on 60 vCPUs (Intel Xeon)."]}